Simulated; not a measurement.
{"formula": "MgSe2", "space_group": "R-3m", "property": "relaxed structure and formation energy", "method": {"name": "r²SCAN", "program": "dft", "known_error": "On compounds other than oxides and halides in our tests, it missed measured formation enthalpies by 0.06 eV per atom and volumes by 1.6% on average. Its competing phases and elements may have used any of our builds. Put on one zero, their energies agreed within 0.13 meV per atom in nine of ten, but about one magnetic run in fifty ended in another state."}, "notes": ["A learned potential took the relaxation's first steps, and DFT finished it. No distortion of lower symmetry was looked for, except any that an order of spins or orbitals brings, so the crystal may be unstable against one.", "The hull is built from a list of measured and predicted phases of these elements, in the same method. Most of those were relaxed by a learned potential and then loosely by DFT, which in a few left the potential's cell as it was.", "The formation energy is relative to hcp Mg and trigonal Se."], "caution": "Some of these results are doubtful; see the notes after them.", "structure": {"cell": {"a": 4.176, "c": 14.786}, "sites": [["Mg", "3a", 0, 0, 0], ["Se", "6c", 0, 0, 0.4196]], "relaxed_in": "r²SCAN", "before_relaxation": {"source": "a guess, made by putting other elements into another crystal's structure, and relaxing or resizing it with learned potentials", "space_group": "R-3m", "cell": {"a": 4.178, "c": 14.645}, "sites": [["Mg", "3a", 0, 0, 0], ["Se", "6c", 0, 0, 0.4186]]}}, "values": {"formation_energy_eV_per_atom": -0.877, "energy_above_hull_meV_per_atom": 117, "cohesive_energy_eV_per_atom": 3.13, "band_gap_eV": 0.26, "gap_is_direct": false, "least_direct_gap_eV": 0.39, "density_g_per_cm3": 4.07, "volume_Å3_per_atom": 24.81, "magnetic_order": "none", "dimensions_of_bonding": 3, "is_polar": false, "nearest_neighbours_Å": {"Se–Se": 2.38, "Mg–Se": 2.73}, "neighbours": {"Mg": "6 Se at 2.73 Å [MgSe₆ octahedron, angles 80 to 100°]", "Se": "1 Se at 2.38 Å and 3 Mg at 2.73 Å"}, "lowest_mixture_of_other_formulas": [{"formula": "MgSe", "space_group": "P6_3mc", "share_of_atoms": 0.667, "formation_energy_eV_per_atom": -1.473, "structure_is_from": "the Materials Project"}, {"formula": "Se", "share_of_atoms": 0.333}], "energy_above_that_mixture_meV_per_atom": 105}, "notes_on_the_results": {"notes": ["With a gap as narrow as this crystal's, r²SCAN can put the wrong valley lowest, as it does in Ge.", "Through its 6 Se, Mg shares edges with 6 Mg.", "The crystal lies 117 meV per atom above another structure of this formula, one from the Materials Project in space group Pa-3. That structure has a formation energy of −0.993 eV per atom and 22.5 Å³ per atom, and is listed with 12 atoms in its primitive cell. On its own mesh of k-points, that structure's gap is 2.1 eV in r²SCAN. The Materials Project or the COD lists a sample in that space group.", "The MgSe in the mixture lies 11 meV per atom below a measured form, which is in space group Fm-3m (COD 9008673).", "The relaxed crystal is itself among the listed phases, one built by analogy with a form of MgS₂.", "No moments survive from a start with parallel spins.", "The band gap is indirect, from a point near k = (0, 0.24, 1.05) to the zone-boundary point k = (0, 0, 1.5). The least direct gap lies at the zone-boundary point k = (0, 0, 1.5). Here k is in the reciprocal axes of the conventional cell.", "In r²SCAN, a gap as narrow as this crystal's is often half the real one, or less."]}, "run_times": {"relaxation_and_ground_state": ["The learned potential PET-MAD, first guess at the structure, which DFT may not use (3 atoms): 15 s on 4 vCPUs (AMD EPYC).", "r²SCAN single point, 2 runs (3 atoms): 6 s (675 k-points) and 8 s (196 k-points, spin-polarised) on 4 vCPUs (Intel Xeon).", "r²SCAN relaxation (3 atoms, 245 k-points, 6 steps): 8 s on 4 vCPUs (Intel Xeon).", "r²SCAN single point with band energies, 3 runs (3 atoms, 320 k-points): from 6 s (bands at 34 k-points) to 8 s (bands at 166 k-points) on 4 vCPUs (Intel Xeon), summing to 21 s.", "Together these used 3.9 vCPU-minutes."]}}